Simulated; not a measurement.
{"fragment": "SiH2I", "formula": "SiH2I", "covered_by": "Pt*, 28 in the cell, or 17.7 a nm²", "face": "PtSi(011)", "about": "Part of a network of reactions for the thermal atomic layer deposition of PtSi on itself. The slab was cut from the crystal at rev-vdW-DF2's lattice (a = 5.657, b = 3.626, c = 5.967 Å), and is 8.2 Å thick, with its lowest 50% of atoms held and Si outermost. In rev-vdW-DF2 it had the lowest surface energy of 37 endings of 9 low-index faces that aren't polar, each in its smallest cell, at chemical potentials midway between those of the film's equilibria with its two neighbouring solids. In rev-vdW-DF2's tests of this slab with Cl, CO and an adatom, a finer k-mesh than the energies' moved an energy of adsorption by up to 0.02 eV (1.4%), and more held layers by 0.11 eV (9.7%), where the percentages are of those energies' mean size.", "method": "Plane-wave PAW DFT in our DFT code. rev-vdW-DF2 made the structures and vibrations, from starts that learned potentials proposed, and r²SCAN+rVV10, optB88-vdW and RPBE are single points on those structures. optB88-vdW is close kin to rev-vdW-DF2, so their agreement shows little. RPBE has no dispersion, so it binds large fragments too weakly, to the slab and to each other. A star marks what is adsorbed. Energies are electronic, with no zero-point energy unless they say so. PET-MAD ran with D3 dispersion. The slab is Pt48Si48, with its lowest 48 atoms held, in a cell of 1.58 nm² by 27.5 Å, with a dipole correction. Its k-mesh is 2×2 shifted for structures and 2×2 shifted for energies, which are extrapolated from a Gaussian smearing of 0.2 eV. Each energy had a search for lower electronic states. rev-vdW-DF2's also tested for a magnet, and the other methods have spin only where it found one. In a bond or a structure the slab's atoms are marked (s) and the layer's (l), and z is from the slab's highest atom under the layer alone. Atoms count as bonded within 1.22 times the sum of their covalent radii plus 0.1 Å, and hollows of different stacking aren't told apart. Wavenumbers are with the slab held still, so by the reduced mass the stretch of a bond to one of its atoms is too low, by up to about half where that atom is much the lighter. The layer is held still too, so the stretch of a heavy atom's bond to one of its light atoms can be several times too low. The layer serves as the surface. Its atoms stay near their places in the lowest arrangement found in which all touch the slab, and none of the slab's moves by over about 1.8 Å. Each energy is taken against that layer alone. Whatever the equation names is added to the whole layer. Whether such a layer would form, or last at a process's temperature, isn't tested here.", "the_layer_alone_in_rev-vdW-DF2": {"copies_by_their_bonds": {"Pt to 1 Si": 14, "Pt to 1 Pt and 2 Si": 4, "Pt to 2 Pt and 1 Si": 4, "Pt to 1 Pt and 1 Si": 4, "Pt to 3 Pt and 2 Si": 2}, "contacts_of_bonding_length_between_copies": {"Pt–Pt": 84}, "it_rebuilds_the_face": "It moves atoms of the slab by up to about 1.1 Å."}, "known_errors": ["Against 9 binding energies of H, O and small molecules on Ru, Rh and Ir, derived from measurements, the mean absolute error was 0.33 eV (29% of the mean size) in rev-vdW-DF2, 0.49 (43%) in r²SCAN+rVV10, 0.33 (29%) in optB88-vdW and 0.29 (25%) in RPBE. In rev-vdW-DF2, all of them were too strong. RPBE's error is mostly that of NH₃ and two alkanes, which it binds too weakly or not at all. In rev-vdW-DF2, 7 differences between them of over 0.2 eV (0.61 on average) were 25% off, and 100% had the right sign. So rev-vdW-DF2 missed our pass mark (0.2 eV and 25%, with differences under 50% off and 85% right in sign). Trends between faces are barely tested. No measured case had a halogen, a precursor or a large ligand, or was on Mo or a compound.", "That check is of clean faces. Among spectators only two values were checked, water's binding among O on Ru and CO's barrier to burning among O on Rh (with 0.44 of a layer, against the measured 0.5), and the mean absolute error was 0.18 eV (20% of the mean size) in rev-vdW-DF2, 0.33 (37%) in r²SCAN+rVV10, 0.18 (21%) in optB88-vdW and 0.27 (30%) in RPBE. These are too few for a pass.", "A lower arrangement may exist. A fragment that is no step's reactant has seldom had such a start.", "Of 161 random states and tops on covered faces, a search twice as long from another seed found one lower by over 0.1 eV for 29 (18%), by 1.12 eV at most, and only a higher one for 25. It found one for 1 of the 2 that had none.", "In 14 random cases with no spin in the narrower cells, VASP's r²SCAN+rVV10 gave the saddles' heights over their two ends within 0.008 eV of this program's on average (1.0% of their mean size), and 0.04 eV at worst."], "search": "The learned potential PET-MAD relaxed 40 starts, and then 16 changes to the lowest. Another learned potential relaxed the lowest again, with more starts. DFT relaxed 5 of the proposed structures.", "reaction": "SiH4(g) + HI(g) → SiH2I* + 1.5 H2(g)", "its_energy_eV": {"covered": {"rev-vdW-DF2": -2.51, "r²SCAN+rVV10": -2.61, "optB88-vdW": -2.35, "RPBE": -1.73, "range": "0.88 eV, 38% of their mean size (0.26 eV without RPBE)", "signs": "agree"}, "clean": {"rev-vdW-DF2": -1.79, "r²SCAN+rVV10": -1.99, "optB88-vdW": -1.82, "RPBE": -1.23}}, "rise_from_the_clean_face_eV": {"rev-vdW-DF2": -0.72, "r²SCAN+rVV10": -0.62, "optB88-vdW": -0.54, "RPBE": -0.5, "range": "0.22 eV, 37% of their mean size (0.18 eV without RPBE)", "signs": "agree"}, "in_rev-vdW-DF2": {"bonded": "Si to 2 Pt; H to 1 Pt; I to 1 Pt", "bonded_on_the_clean_face": "Si to 1 Si", "bonds_to_the_slab_Å": {"Si1–Pt(l)": [2.26, 2.33], "H2–Pt(l)": [1.66], "I4–Pt(l)": [2.72]}, "own_bonds_Å": {"Si1–H2": 1.87, "Si1–H3": 1.49, "Si1–I4": 2.6}, "bader_charge_e": 0.98, "bader_charges_e": {"Si1": 2.0, "H2": -0.18, "H3": -0.6, "I4": -0.23}, "work_function_eV": {"the_layer_alone": 5.58, "with_it": 5.17}, "wavenumbers_cm-1": "26 59 94 220 263 345 377 495 602 655 1761 2141", "structure_Å": "Si1 0.00 0.00 3.92; H2 1.61 0.95 4.09; H3 -0.76 0.28 5.17; I4 0.99 -2.34 4.47; Pt(l) 1.14 1.56 2.62; Pt(l) -0.95 -0.25 1.88; Pt(l) -0.37 -2.89 2.18"}, "doubts": ["Some of these results are doubtful; see the notes after them."], "notes_on_the_results": {"doubts": ["SiH2I* moves distant atoms of the slab or the layer by up to 0.72 Å, so its energy may include a change of the face itself.", "In rev-vdW-DF2 1 of 5 starts of SiH2I* didn't stay as they were. The lowest of those became SiH2* + I*, 0.50 eV below the given state, which may be short-lived."]}, "run_times": ["a search for a fragment's layers with the learned potential PET-MAD (128 atoms): 9,086 s on 16 vCPUs (AMD EPYC).", "anneals by molecular dynamics, and relaxations with a learned potential, and not DFT (124 atoms): 121 s on one shared H100.", "relaxations with a learned potential, and not DFT, 2 runs (124 to 128 atoms): 1 to 25 s each on one shared H100.", "rev-vdW-DF2 relaxation of a slab in our DFT code, 10 runs (124 to 128 atoms): 258 to 833 s each on 16 vCPUs (AMD EPYC, Intel Xeon).", "rev-vdW-DF2 single point on a slab in our DFT code, with a search for lower electronic states, 4 runs (124 to 128 atoms): 82 to 1,575 s each on 16 vCPUs (AMD EPYC, Intel Xeon).", "a search for a fragment's poses with the learned potential PET-MAD (128 atoms): 398 s on 16 vCPUs (AMD EPYC).", "r²SCAN+rVV10 single point on a slab in our DFT code, with a search for lower electronic states, 2 runs (124 to 128 atoms): 245 to 641 s each on 16 vCPUs (AMD EPYC, Intel Xeon).", "optB88-vdW single point on a slab in our DFT code, with a search for lower electronic states, 2 runs (124 to 128 atoms): 143 to 150 s each on 16 vCPUs (Intel Xeon).", "RPBE single point on a slab in our DFT code, with a search for lower electronic states, 2 runs (124 to 128 atoms): 53 to 66 s each on 16 vCPUs (AMD EPYC, Intel Xeon).", "rev-vdW-DF2 force constants of an adsorbate by finite differences in our DFT code (128 atoms): 1,367 s on 16 vCPUs (Intel Xeon)."]}